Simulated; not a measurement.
{"formula": "CmOAt", "space_group": "P4/nmm", "property": "band gap", "method": {"name": "HSE06, without phonons or spin–orbit coupling, but for the values that name the coupling", "program": "dft", "known_error": "We have no test on such magnets, and in our tests on four magnetic dioxides of actinides HSE06 missed the measured gap by 0.3 eV on average."}, "notes": ["HSE06's band edges were sought on its k-mesh, at points where the ground state's bands lie at or near their edges, and where its own levels pointed to a narrower gap. So a place that symmetry doesn't fix is usually taken from those bands, and is only rough.", "That is with the moments along c, and is only an estimate, since a magnet's band edges may be other states in the two methods.", "Coordinates of k are in the reciprocal axes of the conventional cell.", "The remaining notes are on the crystal's structure and ground state.", "Nearly all the compounds of At and Cm from which the hull is built are copies of like elements' compounds, so a missing competing phase is likelier than usual.", "Spin–orbit coupling, left out unless a result names it, is strong in At. In our r²SCAN tests it raised four astatides' formation energies by 0.2 eV per At atom, lowered KAtF₄'s by as much, and narrowed the astatides' gaps by up to 0.9 eV.", "r²SCAN+rVV10 can choose the wrong magnetic order, or give one to a crystal that really has none."], "structure": {"origin_choice": 2, "cell": {"a": 4.045, "c": 9.5}, "sites": [["Cm", "2c", 0.25, 0.25, 0.1208], ["O", "2a", 0.75, 0.25, 0], ["At", "2c", 0.25, 0.25, 0.6717]], "relaxed_in": "r²SCAN+rVV10", "starting_structure": "a guess, made by putting other elements into another crystal's structure, with its cell estimated from like compounds, by learned potentials and a fit to DFT's volumes"}, "values": {"band_gap_eV": 3.49, "gap_type": "indirect", "valence_top_at": "near k = (0.4, 0, 0)", "conduction_bottom_at": "Γ", "least_direct_gap_eV": 3.6, "least_direct_gap_at": "Γ", "band_gap_with_spin_orbit_eV": 2.69}, "ground_state": {"method": "r²SCAN+rVV10", "program": "dft", "energy_above_hull_meV_per_atom": 0, "band_gap_eV": 2.99, "band_gap_with_spin_orbit_eV": 2.2, "magnetic_order": "antiferromagnetic"}, "notes_on_the_results": {"notes": ["The gap with spin–orbit coupling is HSE06's, less the 0.80 eV that the coupling takes from the gap in r²SCAN+rVV10 on this structure."]}, "run_times": {"this_property": ["HSE06 single point with band energies (6 atoms, 75 k-points, bands at 6 k-points, spin-polarised): 2.2 min on 16 vCPUs (Intel Xeon).", "PBEsol+U single point (6 atoms, 16 k-points, spin-polarised): 8 s on 4 vCPUs (Intel Xeon).", "HSE06 single point (6 atoms, 75 k-points, spin-polarised): 27 s on 16 vCPUs (AMD EPYC).", "Together these used 44 vCPU-minutes."]}}